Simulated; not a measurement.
{"material": "amorphous Al₂Mg₂O₅ on Si", "family": "amorphous insulators on silicon, germanium and other cubic channels", "design": {"channel": "Si", "host": "Al", "guest": "Mg", "share": 0.5, "nitrogen": 0}, "what": "one periodic stack of amorphous Al₂Mg₂O₅ and Si(001), with two interfaces", "formula": "Al32Mg32O96Si88", "method": "A stack is periodic, with two abrupt interfaces on Si(001), and has no native oxide, interlayer, hydrogen or fixed charge. The insulator has just enough extra anions to take the electrons of the faces' cut bonds. The insulator was melted and quenched between the faces by the learned potential PET-MAD, with every mass set to 25 u, under restraints that keep the channel whole, its back bonds free of anions, the anions apart and the film unpolarised. Then r²SCAN relaxed it for up to about eight steps at one k-point, with the channel's inner planes held, and lined up the two sides by the potentials at their atoms. The insulator's edges are medians over 6 cells of the glass alone, which PET-MAD quenched and r²SCAN relaxed. They are from PBE0 with 1/ε∞ of exact exchange, in one snapshot of PET-MAD's zero-point and 300 K vibrations. The channel's edges are HSE06's at r²SCAN's lattice, with the valence edge raised as spin–orbit coupling raises r²SCAN's. The code is our DFT code, but for the channel's lattice and spin–orbit shift and the glass's ε∞, which are VASP's.", "check_against_measurements": {"summary": "This method failed its check, against internal photoemission from one group on 12 channels and photoemission from seven groups on silicon. Between channels, a change in the insulator's conduction edge over the channel's valence edge was 0.68 eV off (root mean square), where 0.5 was allowed and predicting no change gives 0.70. A change of insulator was 0.69 eV off for electrons, against 0.64, and 0.87 for holes, against 0.92. Without silica, both were about twice as far off as predicting no change. Against internal photoemission, the conduction edges of insulators other than silica lay 0.5 eV too low on silicon, on average, and 0.5 eV too high on germanium. Barriers for holes were 0.7 eV too high on average, and Al₂O₃'s and HfO₂'s on silicon 0.9 to 2.3 eV too high. Nine of the alloy channels weren't compared, SiGe among them. The channel's gap, which the barrier for electrons subtracts, is unchecked, as are the density, the permittivity and the bonds.", "properties": {}}, "caveats": ["The potential feels no long-range field, and it sets where the ions near the interface end up, and so the interface's dipole. Melting eight pairs again in r²SCAN moved their mean barriers by up to 0.7 eV, and the standard errors leave that out.", "A stack has a gap if r²SCAN gives it over 0.3 eV at its one k-point. The others are averaged in, and the mean is unsound if they are the majority.", "By our own rule, a cell is partly crystallised if its cations' strongest Bragg peak is over half a perfect crystal's. Glassy ones have 0.15 to 0.4 of it, and some lie between.", "The hybrid's gaps of these glasses can miss those of real films by about 2 eV either way. Silica's is 9.9 eV against a measured 8.9 (Afanas'ev and Stesmans, 2000)."], "against_photoemission": "This very pair wasn't compared. In the check's Al₂O₃ on Si, the insulator's conduction edge over the channel's valence edge is 1.37 eV below the median of 4 series of measurements (whose values span 0.6 eV), and the barrier for holes is 1.87 eV above the median of 6 series of measurements (whose values span 1.0 eV). In the check's Al₂Hf₂O₇ on Si, the insulator's conduction edge over the channel's valence edge is 0.76 eV below one group's measured value, and the barrier for holes is 1.77 eV above one group's measured value. In the check's AlLaO₃ on Si, the insulator's conduction edge over the channel's valence edge is within 0.1 eV of one group's measured value, and the barrier for holes is 0.36 eV above what follows from that group's gap of the insulator. In the check's MgO on Si, the insulator's conduction edge over the channel's valence edge is 0.80 eV below one group's measured value, and the barrier for holes is 0.31 eV above what follows from that group's gap of the insulator. This design may miss by another amount.", "this_stack": {"electron_barrier_ev": 1.658, "hole_barrier_ev": 3.819, "r2scan_gap_at_one_k_point_ev": 1.099}, "mean_of_all_stacks": {"electron_barrier_ev": 1.534, "hole_barrier_ev": 3.94, "percent_with_a_gap": 100.0}, "partly_crystallised": false, "strongest_bragg_peak_of_the_cations": 0.219, "mean_atom_of_the_channel_faces": {"bonds_to_insulator_anions": 2.062, "bonds_to_insulator_cations": 0.25, "bonds_along_the_face": 0.0, "share_with_under_four_bonds": 0.0}, "largest_force_left_ev_angstrom": 0.049, "quench_ps": 14.4, "structure_from_learned_potential": {"lattice_angstrom": [[10.88, 0.0, 0.0], [0.0, 10.88, 0.0], [0.0, 0.0, 31.191]], "sites_fractional": [["Si", 0.9785, 0.9733, 0.439], ["Si", 0.2642, 0.2763, 0.4384], ["Si", 0.0105, 0.5003, 0.4334], ["Si", 0.2214, 0.7112, 0.4301], ["Si", 0.5227, 0.0244, 0.4393], ["Si", 0.7365, 0.2285, 0.4528], ["Si", 0.4762, 0.48, 0.4363], ["Si", 0.7595, 0.7801, 0.4318], ["Si", 0.1253, 0.3703, 0.3897], ["Si", 0.3712, 0.1254, 0.3974], ["Si", 0.116, 0.8668, 0.3934], ["Si", 0.3734, 0.6164, 0.3889], ["Si", 0.6287, 0.3662, 0.3977], ["Si", 0.8717, 0.1271, 0.3961], ["Si", 0.6249, 0.891, 0.3896], ["Si", 0.8671, 0.6222, 0.3945], ["Si", 0.9962, 0.2446, 0.3492], ["Si", 0.2481, 0.9975, 0.3519], ["Si", 0.9942, 0.7444, 0.3489], ["Si", 0.2475, 0.4964, 0.3461], ["Si", 0.4989, 0.2494, 0.3513], ["Si", 0.7551, 0.0081, 0.3475], ["Si", 0.5, 0.7524, 0.3491], ["Si", 0.7441, 0.4948, 0.3508], ["Si", 0.125, 0.125, 0.3052], ["Si", 0.375, 0.375, 0.3052], ["Si", 0.125, 0.625, 0.3052], ["Si", 0.375, 0.875, 0.3052], ["Si", 0.625, 0.125, 0.3052], ["Si", 0.875, 0.375, 0.3052], ["Si", 0.625, 0.625, 0.3052], ["Si", 0.875, 0.875, 0.3052], ["Si", 0.0, 0.0, 0.2616], ["Si", 0.25, 0.25, 0.2616], ["Si", 0.0, 0.5, 0.2616], ["Si", 0.25, 0.75, 0.2616], ["Si", 0.5, 0.0, 0.2616], ["Si", 0.75, 0.25, 0.2616], ["Si", 0.5, 0.5, 0.2616], ["Si", 0.75, 0.75, 0.2616], ["Si", 0.125, 0.375, 0.218], ["Si", 0.375, 0.125, 0.218], ["Si", 0.125, 0.875, 0.218], ["Si", 0.375, 0.625, 0.218], ["Si", 0.625, 0.375, 0.218], ["Si", 0.875, 0.125, 0.218], ["Si", 0.625, 0.875, 0.218], ["Si", 0.875, 0.625, 0.218], ["Si", 0.0, 0.25, 0.1744], ["Si", 0.25, 0.0, 0.1744], ["Si", 0.0, 0.75, 0.1744], ["Si", 0.25, 0.5, 0.1744], ["Si", 0.5, 0.25, 0.1744], ["Si", 0.75, 0.0, 0.1744], ["Si", 0.5, 0.75, 0.1744], ["Si", 0.75, 0.5, 0.1744], ["Si", 0.125, 0.125, 0.1308], ["Si", 0.375, 0.375, 0.1308], ["Si", 0.125, 0.625, 0.1308], ["Si", 0.375, 0.875, 0.1308], ["Si", 0.625, 0.125, 0.1308], ["Si", 0.875, 0.375, 0.1308], ["Si", 0.625, 0.625, 0.1308], ["Si", 0.875, 0.875, 0.1308], ["Si", 0.0028, 0.9988, 0.0855], ["Si", 0.2493, 0.2527, 0.0862], ["Si", 0.0029, 0.5009, 0.0858], ["Si", 0.2509, 0.7527, 0.0852], ["Si", 0.5021, 0.9989, 0.0888], ["Si", 0.75, 0.2537, 0.0872], ["Si", 0.5004, 0.5026, 0.0856], ["Si", 0.7526, 0.7506, 0.0851], ["Si", 0.1352, 0.383, 0.0403], ["Si", 0.3806, 0.1257, 0.0458], ["Si", 0.1311, 0.8823, 0.0387], ["Si", 0.3817, 0.6312, 0.0408], ["Si", 0.6339, 0.3864, 0.042], ["Si", 0.8809, 0.132, 0.0444], ["Si", 0.6301, 0.8852, 0.0434], ["Si", 0.8832, 0.6301, 0.0405], ["Si", 0.9872, 0.2739, 0.0009], ["Si", 0.2834, 0.9922, 0.9971], ["Si", 0.0299, 0.7323, 0.9963], ["Si", 0.244, 0.5283, 0.9943], ["Si", 0.5211, 0.2375, 0.0054], ["Si", 0.7379, 0.0319, 0.0008], ["Si", 0.4886, 0.7817, 0.0002], ["Si", 0.7823, 0.4877, 0.9952], ["Al", 0.5689, 0.793, 0.677], ["Al", 0.1377, 0.0616, 0.7477], ["Mg", 0.0506, 0.3225, 0.6909], ["O", 0.8395, 0.1525, 0.4848], ["Al", 0.5205, 0.3149, 0.8608], ["O", 0.7128, 0.3384, 0.489], ["O", 0.2431, 0.8723, 0.6549], ["O", 0.7487, 0.1276, 0.8818], ["O", 0.4988, 0.6918, 0.8687], ["Al", 0.2965, 0.2771, 0.736], ["O", 0.1434, 0.679, 0.7825], ["Mg", 0.1393, 0.292, 0.8253], ["Mg", 0.7885, 0.7881, 0.5201], ["O", 0.8727, 0.9884, 0.6389], ["Al", 0.799, 0.9786, 0.9013], ["O", 0.463, 0.2785, 0.9602], ["O", 0.4152, 0.7161, 0.5405], ["O", 0.8638, 0.5307, 0.6577], ["Al", 0.606, 0.6504, 0.8309], ["Al", 0.302, 0.7212, 0.6564], ["O", 0.0103, 0.1956, 0.86], ["Mg", 0.0574, 0.9353, 0.6628], ["Al", 0.533, 0.7563, 0.5838], ["O", 0.0128, 0.5016, 0.5818], ["O", 0.525, 0.3061, 0.8036], ["Al", 0.0816, 0.2046, 0.5975], ["O", 0.7418, 0.5968, 0.856], ["O", 0.1231, 0.7013, 0.5406], ["Mg", 0.0315, 0.6381, 0.6684], ["Al", 0.7532, 0.5469, 0.6983], ["O", 0.8734, 0.1142, 0.8008], ["O", 0.3786, 0.8796, 0.9864], ["Al", 0.8479, 0.2299, 0.8489], ["O", 0.6142, 0.1328, 0.4611], ["O", 0.6431, 0.3686, 0.8894], ["O", 0.4835, 0.1782, 0.8857], ["Mg", 0.901, 0.9827, 0.7604], ["Mg", 0.573, 0.0486, 0.6118], ["Mg", 0.0213, 0.2161, 0.49], ["Mg", 0.6301, 0.2203, 0.9264], ["O", 0.8698, 0.8694, 0.454], ["Mg", 0.3532, 0.2627, 0.6379], ["Al", 0.8235, 0.231, 0.7652], ["O", 0.217, 0.2966, 0.5916], ["O", 0.1853, 0.3383, 0.8905], ["Mg", 0.0732, 0.9844, 0.5456], ["O", 0.4257, 0.1488, 0.5316], ["Al", 0.8928, 0.4348, 0.6141], ["O", 0.2361, 0.5973, 0.8613], ["O", 0.7628, 0.916, 0.7275], ["Mg", 0.6039, 0.276, 0.6879], ["O", 0.196, 0.1988, 0.7733], ["O", 0.2812, 0.995, 0.7401], ["Mg", 0.0535, 0.0257, 0.8434], ["Al", 0.2629, 0.7708, 0.5287], ["O", 0.4938, 0.8838, 0.7159], ["Mg", 0.2935, 0.9791, 0.6094], ["O", 0.4317, 0.9167, 0.8909], ["Al", 0.0496, 0.794, 0.7617], ["O", 0.4631, 0.7403, 0.6374], ["Mg", 0.1949, 0.4824, 0.5957], ["Al", 0.839, 0.09, 0.5368], ["O", 0.5159, 0.0479, 0.8016], ["O", 0.9808, 0.173, 0.5522], ["O", 0.2662, 0.0553, 0.9479], ["O", 0.7516, 0.5319, 0.9473], ["Al", 0.7641, 0.4764, 0.8948], ["O", 0.4744, 0.938, 0.48], ["O", 0.0751, 0.4993, 0.709], ["O", 0.3747, 0.3744, 0.4511], ["O", 0.8781, 0.636, 0.5279], ["O", 0.9329, 0.9157, 0.8764], ["O", 0.3171, 0.4208, 0.7625], ["O", 0.1983, 0.2562, 0.485], ["Mg", 0.6907, 0.4533, 0.7756], ["Al", 0.428, 0.4418, 0.8008], ["O", 0.6853, 0.1339, 0.6595], ["Mg", 0.3292, 0.2175, 0.9235], ["Mg", 0.1254, 0.535, 0.5101], ["O", 0.9655, 0.2872, 0.6302], ["O", 0.6846, 0.1824, 0.7428], ["Al", 0.7699, 0.7512, 0.7489], ["O", 0.2586, 0.9297, 0.5419], ["Al", 0.9853, 0.6628, 0.5689], ["O", 0.1217, 0.0504, 0.6062], ["O", 0.8809, 0.9356, 0.5499], ["O", 0.1333, 0.6268, 0.9844], ["O", 0.6347, 0.1411, 0.9847], ["Mg", 0.5453, 0.8829, 0.7769], ["O", 0.7102, 0.1322, 0.5677], ["Mg", 0.4914, 0.7483, 0.4799], ["O", 0.996, 0.6814, 0.8613], ["Mg", 0.2186, 0.5594, 0.738], ["O", 0.0399, 0.2278, 0.9549], ["O", 0.2986, 0.4896, 0.9477], ["O", 0.545, 0.5453, 0.7952], ["O", 0.8985, 0.7996, 0.782], ["O", 0.5543, 0.7468, 0.9557], ["Al", 0.4443, 0.5382, 0.5362], ["O", 0.3954, 0.4175, 0.857], ["O", 0.0469, 0.0266, 0.4815], ["O", 0.9249, 0.3085, 0.7336], ["O", 0.6742, 0.887, 0.8824], ["Al", 0.5483, 0.1767, 0.7703], ["O", 0.6618, 0.4262, 0.7135], ["O", 0.0342, 0.7886, 0.706], ["O", 0.6742, 0.7484, 0.4733], ["O", 0.82, 0.5822, 0.7505], ["O", 0.795, 0.9854, 0.9563], ["Mg", 0.9657, 0.4684, 0.7585], ["O", 0.4939, 0.5614, 0.4805], ["Mg", 0.8389, 0.7516, 0.8402], ["O", 0.0818, 0.9481, 0.7854], ["O", 0.2828, 0.4912, 0.5385], ["O", 0.7564, 0.4077, 0.5842], ["Al", 0.413, 0.9921, 0.5303], ["O", 0.6592, 0.8959, 0.6453], ["O", 0.5004, 0.3792, 0.5466], ["Al", 0.5461, 0.805, 0.9049], ["Al", 0.2803, 0.9693, 0.8991], ["Al", 0.5895, 0.4272, 0.5934], ["Al", 0.0291, 0.2954, 0.9051], ["Mg", 0.3992, 0.0321, 0.6957], ["Al", 0.1014, 0.5971, 0.8304], ["Mg", 0.3308, 0.7516, 0.8532], ["O", 0.6935, 0.7924, 0.5731], ["Mg", 0.5886, 0.2315, 0.5257], ["Mg", 0.818, 0.4652, 0.5194], ["O", 0.4824, 0.9243, 0.5754], ["O", 0.2297, 0.2792, 0.6856], ["Mg", 0.3278, 0.8185, 0.7416], ["O", 0.5506, 0.5809, 0.5795], ["O", 0.6681, 0.7647, 0.7957], ["O", 0.3228, 0.6728, 0.7093], ["O", 0.0667, 0.4519, 0.8105], ["O", 0.0187, 0.0579, 0.7116], ["O", 0.6802, 0.6952, 0.7006], ["Mg", 0.3283, 0.0109, 0.8045], ["O", 0.4097, 0.0924, 0.6378], ["O", 0.7881, 0.333, 0.8083], ["Mg", 0.5607, 0.0298, 0.8629], ["O", 0.8787, 0.3726, 0.9886], ["O", 0.1883, 0.8412, 0.8894], ["Mg", 0.8194, 0.1684, 0.6208], ["O", 0.1228, 0.602, 0.4494], ["O", 0.2373, 0.066, 0.8563], ["O", 0.3794, 0.8357, 0.8006], ["O", 0.2938, 0.7559, 0.473], ["Mg", 0.3232, 0.2997, 0.5349], ["Al", 0.0357, 0.7968, 0.8985], ["Al", 0.2785, 0.4745, 0.893], ["O", 0.5201, 0.3465, 0.6354], ["Al", 0.7495, 0.993, 0.6784], ["O", 0.1968, 0.6207, 0.6326], ["O", 0.9412, 0.7565, 0.6116], ["O", 0.4429, 0.2012, 0.7271], ["Al", 0.8162, 0.864, 0.6035], ["O", 0.9836, 0.4299, 0.4805], ["O", 0.8878, 0.3663, 0.8898], ["O", 0.9845, 0.7812, 0.9503]]}, "structure_after_r2scan": {"lattice_angstrom": [[10.88, 0.0, 0.0], [0.0, 10.88, 0.0], [0.0, 0.0, 31.191]], "sites_fractional": [["Si", 0.9784, 0.9667, 0.4392], ["Si", 0.2617, 0.2744, 0.4383], ["Si", 0.0137, 0.502, 0.4304], ["Si", 0.2249, 0.7105, 0.4296], ["Si", 0.5206, 0.0197, 0.4398], ["Si", 0.7365, 0.2217, 0.4516], ["Si", 0.475, 0.4763, 0.4365], ["Si", 0.7579, 0.7775, 0.432], ["Si", 0.1257, 0.3678, 0.3884], ["Si", 0.3699, 0.1225, 0.398], ["Si", 0.1173, 0.865, 0.3935], ["Si", 0.3766, 0.6161, 0.3892], ["Si", 0.6278, 0.3626, 0.3987], ["Si", 0.8733, 0.123, 0.3973], ["Si", 0.6247, 0.8896, 0.3898], ["Si", 0.865, 0.6212, 0.3939], ["Si", 0.9944, 0.242, 0.3489], ["Si", 0.2476, 0.9966, 0.3515], ["Si", 0.9942, 0.744, 0.3487], ["Si", 0.2487, 0.4968, 0.346], ["Si", 0.4977, 0.2485, 0.3515], ["Si", 0.7552, 0.0073, 0.3477], ["Si", 0.5007, 0.7521, 0.3488], ["Si", 0.7418, 0.492, 0.3507], ["Si", 0.125, 0.125, 0.3052], ["Si", 0.375, 0.375, 0.3052], ["Si", 0.125, 0.625, 0.3052], ["Si", 0.375, 0.875, 0.3052], ["Si", 0.625, 0.125, 0.3052], ["Si", 0.875, 0.375, 0.3052], ["Si", 0.625, 0.625, 0.3052], ["Si", 0.875, 0.875, 0.3052], ["Si", 0.0, 0.0, 0.2616], ["Si", 0.25, 0.25, 0.2616], ["Si", 0.0, 0.5, 0.2616], ["Si", 0.25, 0.75, 0.2616], ["Si", 0.5, 0.0, 0.2616], ["Si", 0.75, 0.25, 0.2616], ["Si", 0.5, 0.5, 0.2616], ["Si", 0.75, 0.75, 0.2616], ["Si", 0.125, 0.375, 0.218], ["Si", 0.375, 0.125, 0.218], ["Si", 0.125, 0.875, 0.218], ["Si", 0.375, 0.625, 0.218], ["Si", 0.625, 0.375, 0.218], ["Si", 0.875, 0.125, 0.218], ["Si", 0.625, 0.875, 0.218], ["Si", 0.875, 0.625, 0.218], ["Si", 0.0, 0.25, 0.1744], ["Si", 0.25, 0.0, 0.1744], ["Si", 0.0, 0.75, 0.1744], ["Si", 0.25, 0.5, 0.1744], ["Si", 0.5, 0.25, 0.1744], ["Si", 0.75, 0.0, 0.1744], ["Si", 0.5, 0.75, 0.1744], ["Si", 0.75, 0.5, 0.1744], ["Si", 0.125, 0.125, 0.1308], ["Si", 0.375, 0.375, 0.1308], ["Si", 0.125, 0.625, 0.1308], ["Si", 0.375, 0.875, 0.1308], ["Si", 0.625, 0.125, 0.1308], ["Si", 0.875, 0.375, 0.1308], ["Si", 0.625, 0.625, 0.1308], ["Si", 0.875, 0.875, 0.1308], ["Si", 0.002, 0.9984, 0.0861], ["Si", 0.2486, 0.2525, 0.087], ["Si", 0.0019, 0.5006, 0.0861], ["Si", 0.25, 0.752, 0.0854], ["Si", 0.5016, 0.9985, 0.0894], ["Si", 0.7496, 0.2533, 0.0875], ["Si", 0.4998, 0.5019, 0.0862], ["Si", 0.752, 0.7503, 0.086], ["Si", 0.1337, 0.3804, 0.041], ["Si", 0.3769, 0.1236, 0.0471], ["Si", 0.1267, 0.8798, 0.0392], ["Si", 0.3795, 0.6281, 0.0413], ["Si", 0.6305, 0.3837, 0.0426], ["Si", 0.8792, 0.1296, 0.0449], ["Si", 0.6291, 0.8832, 0.0445], ["Si", 0.8786, 0.6281, 0.0413], ["Si", 0.9847, 0.2722, 0.002], ["Si", 0.2802, 0.9886, 0.9991], ["Si", 0.025, 0.7285, 0.9973], ["Si", 0.2396, 0.5255, 0.9954], ["Si", 0.5171, 0.234, 0.007], ["Si", 0.7349, 0.0296, 0.0022], ["Si", 0.4866, 0.7797, 0.0021], ["Si", 0.7782, 0.4842, 0.9967], ["Al", 0.5507, 0.7824, 0.6798], ["Al", 0.1248, 0.0517, 0.7487], ["Mg", 0.0371, 0.3084, 0.6926], ["O", 0.8373, 0.1419, 0.4848], ["Al", 0.5129, 0.3087, 0.8619], ["O", 0.7155, 0.3318, 0.4889], ["O", 0.2441, 0.8669, 0.6576], ["O", 0.7418, 0.1247, 0.8843], ["O", 0.4922, 0.6843, 0.8712], ["Al", 0.2846, 0.2643, 0.738], ["O", 0.1362, 0.676, 0.7821], ["Mg", 0.1254, 0.2913, 0.8245], ["Mg", 0.7799, 0.7784, 0.5217], ["O", 0.8593, 0.9573, 0.6418], ["Al", 0.7911, 0.9749, 0.9025], ["O", 0.4568, 0.2739, 0.962], ["O", 0.4134, 0.7027, 0.5417], ["O", 0.8562, 0.5317, 0.6587], ["Al", 0.5963, 0.6416, 0.8323], ["Al", 0.2933, 0.7102, 0.6578], ["O", 0.0008, 0.1935, 0.8604], ["Mg", 0.0412, 0.9276, 0.6644], ["Al", 0.5293, 0.7457, 0.5864], ["O", 0.0022, 0.4875, 0.5833], ["O", 0.5131, 0.2966, 0.8049], ["Al", 0.0683, 0.1941, 0.5991], ["O", 0.7332, 0.5918, 0.8576], ["O", 0.1243, 0.6773, 0.5383], ["Mg", 0.0244, 0.6304, 0.6682], ["Al", 0.7418, 0.5411, 0.6984], ["O", 0.8625, 0.1065, 0.8026], ["O", 0.3769, 0.8777, 0.9889], ["Al", 0.8376, 0.226, 0.8504], ["O", 0.6109, 0.1277, 0.462], ["O", 0.6339, 0.3645, 0.8909], ["O", 0.4757, 0.1726, 0.8876], ["Mg", 0.8859, 0.9761, 0.7605], ["Mg", 0.5569, 0.0364, 0.6139], ["Mg", 0.0199, 0.2006, 0.4898], ["Mg", 0.6229, 0.2164, 0.9275], ["O", 0.8685, 0.8651, 0.4541], ["Mg", 0.3367, 0.2478, 0.6412], ["Al", 0.8106, 0.2226, 0.7669], ["O", 0.2054, 0.2843, 0.5931], ["O", 0.1758, 0.3343, 0.8909], ["Mg", 0.0666, 0.9743, 0.546], ["O", 0.4184, 0.1375, 0.5323], ["Al", 0.885, 0.4283, 0.6176], ["O", 0.227, 0.5906, 0.8615], ["O", 0.748, 0.9091, 0.7279], ["Mg", 0.588, 0.2648, 0.6899], ["O", 0.1835, 0.187, 0.7755], ["O", 0.2656, 0.9793, 0.7425], ["Mg", 0.0383, 0.0236, 0.8429], ["Al", 0.261, 0.7564, 0.5297], ["O", 0.471, 0.861, 0.7201], ["Mg", 0.2791, 0.9683, 0.6086], ["O", 0.4228, 0.9094, 0.8937], ["Al", 0.0368, 0.7875, 0.7615], ["O", 0.4525, 0.7248, 0.6385], ["Mg", 0.1871, 0.472, 0.5964], ["Al", 0.8339, 0.0826, 0.5373], ["O", 0.5026, 0.039, 0.8033], ["O", 0.976, 0.1649, 0.5519], ["O", 0.2602, 0.0501, 0.95], ["O", 0.7453, 0.5272, 0.9489], ["Al", 0.7552, 0.4717, 0.8961], ["O", 0.4724, 0.931, 0.4802], ["O", 0.0626, 0.4884, 0.7086], ["O", 0.3705, 0.3737, 0.4513], ["O", 0.871, 0.6273, 0.5272], ["O", 0.9256, 0.9124, 0.8782], ["O", 0.3024, 0.4084, 0.7651], ["O", 0.1939, 0.2551, 0.485], ["Mg", 0.6783, 0.4442, 0.7749], ["Al", 0.4168, 0.4325, 0.802], ["O", 0.6767, 0.129, 0.6591], ["Mg", 0.3225, 0.2125, 0.9252], ["Mg", 0.1403, 0.5167, 0.5056], ["O", 0.9556, 0.2784, 0.6318], ["O", 0.6716, 0.1751, 0.7447], ["Al", 0.7552, 0.7453, 0.7492], ["O", 0.2522, 0.9155, 0.5434], ["Al", 0.9853, 0.6448, 0.5663], ["O", 0.1078, 0.0383, 0.6072], ["O", 0.8769, 0.9271, 0.5495], ["O", 0.1294, 0.6242, 0.986], ["O", 0.6314, 0.139, 0.9866], ["Mg", 0.5298, 0.8731, 0.7789], ["O", 0.7006, 0.1239, 0.5654], ["Mg", 0.4887, 0.7391, 0.4805], ["O", 0.9887, 0.6795, 0.8612], ["Mg", 0.2049, 0.5447, 0.7383], ["O", 0.0349, 0.2257, 0.9557], ["O", 0.2904, 0.4848, 0.9485], ["O", 0.5343, 0.5363, 0.7966], ["O", 0.886, 0.791, 0.7817], ["O", 0.5509, 0.7436, 0.9577], ["Al", 0.4459, 0.5261, 0.5378], ["O", 0.3876, 0.411, 0.8587], ["O", 0.0482, 0.0156, 0.4823], ["O", 0.9135, 0.3002, 0.7361], ["O", 0.6656, 0.8842, 0.8842], ["Al", 0.534, 0.1665, 0.7712], ["O", 0.6528, 0.4174, 0.7127], ["O", 0.0266, 0.7803, 0.7059], ["O", 0.672, 0.7426, 0.4734], ["O", 0.806, 0.5749, 0.7512], ["O", 0.79, 0.9814, 0.9577], ["Mg", 0.9523, 0.4627, 0.7581], ["O", 0.4967, 0.5513, 0.4821], ["Mg", 0.8295, 0.7447, 0.8401], ["O", 0.0653, 0.9404, 0.7864], ["O", 0.2847, 0.4762, 0.5402], ["O", 0.74, 0.376, 0.5989], ["Al", 0.4078, 0.9808, 0.5306], ["O", 0.6202, 0.8989, 0.6503], ["O", 0.4993, 0.3665, 0.5486], ["Al", 0.5401, 0.7991, 0.9065], ["Al", 0.2705, 0.9613, 0.9013], ["Al", 0.5764, 0.4133, 0.598], ["Al", 0.0208, 0.2916, 0.9056], ["Mg", 0.368, 0.9925, 0.6921], ["Al", 0.0934, 0.5947, 0.8302], ["Mg", 0.3233, 0.7444, 0.8575], ["O", 0.6926, 0.7828, 0.5776], ["Mg", 0.584, 0.2215, 0.5245], ["Mg", 0.8221, 0.4676, 0.5064], ["O", 0.4783, 0.9112, 0.5748], ["O", 0.2139, 0.2645, 0.6884], ["Mg", 0.3096, 0.7971, 0.7469], ["O", 0.5498, 0.5684, 0.5817], ["O", 0.6562, 0.7568, 0.797], ["O", 0.3084, 0.6585, 0.7103], ["O", 0.0552, 0.4509, 0.81], ["O", 0.0067, 0.0508, 0.7124], ["O", 0.6679, 0.688, 0.7013], ["Mg", 0.3142, 0.0002, 0.8058], ["O", 0.3926, 0.0792, 0.6381], ["O", 0.7752, 0.326, 0.8098], ["Mg", 0.5477, 0.0225, 0.8644], ["O", 0.8773, 0.3718, 0.9904], ["O", 0.1826, 0.8293, 0.8948], ["Mg", 0.7805, 0.201, 0.6169], ["O", 0.1272, 0.599, 0.4474], ["O", 0.224, 0.0526, 0.858], ["O", 0.3673, 0.8256, 0.8046], ["O", 0.2937, 0.7496, 0.474], ["Mg", 0.319, 0.2876, 0.5379], ["Al", 0.0268, 0.7919, 0.8997], ["Al", 0.27, 0.4688, 0.8936], ["O", 0.4971, 0.3347, 0.6381], ["Al", 0.7336, 0.983, 0.6772], ["O", 0.1877, 0.6138, 0.6323], ["O", 0.95, 0.7446, 0.608], ["O", 0.4297, 0.1934, 0.7289], ["Al", 0.827, 0.85, 0.6013], ["O", 0.9856, 0.4317, 0.4772], ["O", 0.8786, 0.3621, 0.8913], ["O", 0.9751, 0.7735, 0.9515]]}, "definitions": "The barrier for holes is the channel's valence edge less the insulator's, and that for electrons is the insulator's conduction edge less the channel's. By our own rule, the glass's valence edge passes over one filled level for every 20 anions, which in oxides usually puts it 0.2 to 0.7 eV under the highest, and with nitrogen can put it further. Its conduction edge passes over up to as many empty levels that are spread over fewer than ten atoms.", "run_times": ["r²SCAN and HSE06 on the channel's crystal in our DFT code (8 atoms): 26 s on 16 vCPUs (Intel Xeon).", "melt, quench and vibrations of the glass with PET-MAD, 6 runs (126 atoms): 1,269 to 2,663 s each on 4 vCPUs (AMD EPYC, Intel Xeon).", "r²SCAN relaxation of the glass in our DFT code, 6 runs (126 atoms): 90 to 244 s each on 16 vCPUs (AMD EPYC, Intel Xeon).", "levels of the glass in our DFT code, once with HSE06 and twice with dielectric-dependent PBE0, 6 runs (126 atoms): 185 to 324 s each on 16 vCPUs (AMD EPYC).", "melt and quench of the insulator on the channel with PET-MAD, 10 runs (248 atoms): 1,133 to 1,748 s each on 16 vCPUs (AMD EPYC).", "r²SCAN relaxation of the stack in our DFT code, 10 runs (248 atoms): 90 to 216 s each on 16 vCPUs (AMD EPYC, Intel Xeon)."]}